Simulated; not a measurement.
{"material": "amorphous Sr₀.₅Ta₀.₅O₁.₀₇N₀.₄₆ on 4H-SiC", "family": "amorphous insulators on GaN and silicon carbide", "design": {"channel": "4H-SiC", "host": "Ta", "guest": "Sr", "share": 0.5, "nitrogen": 0.3}, "what": "one periodic stack of amorphous Sr₀.₅Ta₀.₅O₁.₀₇N₀.₄₆ and 4H-SiC(0001), with two interfaces", "formula": "Sr19Ta19C120H24N21O47Si120", "method": "Quenched from the melt with the learned potential PET-MAD, and partly relaxed in r²SCAN with the channel's inner planes held. The barriers use this stack's line-up, HSE06 edges for the channel, and dielectric-dependent PBE0 edges for the vibrating glass. The channel is two mirrored halves, whose backs are capped with hydrogen and face each other across a gap.", "check_against_measurements": {"summary": "Barriers for holes were compared with 18 photoemission values from three groups, mostly of simple oxides on GaN. A change of insulator within one group's values was 0.63 eV off, against 1.03 eV for predicting no change, but among the metal oxides alone it was hardly better than predicting no change. Barriers for electrons failed the same check (1.6 eV off, no better than no change), and oxynitrides, the interface's own dipole and the other properties are unchecked.", "properties": {"barrier for holes": {"bar": "missed, with an error in a change of 0.63 eV, where 0.5 was allowed and predicting no change gives 1.03", "least_change_taken_as_resolved": "0.65 eV"}}, "failed": {"barrier for electrons": "an error in a change of 1.63 eV, against a bar of 0.50 and 1.60 for predicting no change"}}, "known_limit": "Against 12 measured cases on GaN and SiC, ten of this method's conduction edges were within about 0.8 eV, as often high as low. MgO's was about 3 eV too low, and that of an oxide of Al and Ti 1.5 eV too high. So a change in the barrier for electrons between insulators was no better than predicting none.", "caveats": ["By our own rule, a cell is partly crystallised if its cations' strongest Bragg peak is over half a perfect crystal's. Glassy ones have 0.15 to 0.4 of it, and some lie between.", "The hybrid's gaps of these glasses can miss those of real films by about 2 eV either way. Silica's is 9.9 eV against a measured 8.9 (Afanas'ev and Stesmans, 2000), and MgO's barriers on GaN are 2.3 eV for holes and 0.1 for electrons, against a measured 1.2 and 2.8 (Supardan and colleagues, 2019)."], "quench_ps": 13.8, "partly_crystallised": false, "strongest_bragg_peak_of_the_cations": 0.193, "barriers_ev": {"electrons": 0.449, "holes": 1.095}, "r2scan_gap_at_one_k_point_ev": 1.205, "largest_force_left_ev_angstrom": 0.12, "structure_from_learned_potential": {"lattice_angstrom": [[9.228, 5.328, 0.0], [-9.228, 5.328, 0.0], [0.0, 0.0, 48.134]], "sites_fractional": [["Si", 0.0069, 0.5058, 0.5705], ["Si", 0.1629, 0.8292, 0.5663], ["Si", 0.0053, 0.0003, 0.5699], ["Si", 0.1703, 0.3398, 0.5719], ["Si", 0.3349, 0.6691, 0.5706], ["Si", 0.3352, 0.1719, 0.5708], ["Si", 0.5004, 0.5054, 0.5709], ["Si", 0.6721, 0.8351, 0.5696], ["Si", 0.5003, 0.0012, 0.5606], ["Si", 0.6608, 0.3346, 0.5715], ["Si", 0.8326, 0.6665, 0.5686], ["Si", 0.8347, 0.17, 0.5711], ["C", 0.1701, 0.668, 0.5552], ["C", 0.3319, 0.0022, 0.5561], ["C", 0.1686, 0.1697, 0.5573], ["C", 0.3351, 0.5039, 0.5566], ["C", 0.5037, 0.8346, 0.5564], ["C", 0.4982, 0.3367, 0.5568], ["C", 0.667, 0.6681, 0.5559], ["C", 0.8376, 0.0033, 0.5575], ["C", 0.6678, 0.17, 0.5565], ["C", 0.8341, 0.4991, 0.5575], ["C", 0.9986, 0.8333, 0.5552], ["C", 0.001, 0.3356, 0.5576], ["Si", 0.1667, 0.6656, 0.5166], ["Si", 0.3326, 0.001, 0.516], ["Si", 0.1673, 0.1682, 0.5177], ["Si", 0.3332, 0.5001, 0.5176], ["Si", 0.5006, 0.8322, 0.5164], ["Si", 0.4993, 0.3345, 0.5176], ["Si", 0.6664, 0.6664, 0.5171], ["Si", 0.8348, 0.0008, 0.5177], ["Si", 0.6681, 0.1685, 0.5165], ["Si", 0.8332, 0.4995, 0.5177], ["Si", 0.9988, 0.833, 0.5165], ["Si", 0.0006, 0.3338, 0.5179], ["C", 0.1667, 0.5, 0.5041], ["C", 0.3333, 0.8333, 0.5041], ["C", 0.1667, 1.0, 0.5041], ["C", 0.3333, 0.3333, 0.5041], ["C", 0.5, 0.6667, 0.5041], ["C", 0.5, 0.1667, 0.5041], ["C", 0.6667, 0.5, 0.5041], ["C", 0.8333, 0.8333, 0.5041], ["C", 0.6667, 1.0, 0.5041], ["C", 0.8333, 0.3333, 0.5041], ["C", 0.0, 0.6667, 0.5041], ["C", 0.0, 0.1667, 0.5041], ["Si", 0.1667, 0.5, 0.4647], ["Si", 0.3333, 0.8333, 0.4647], ["Si", 0.1667, 1.0, 0.4647], ["Si", 0.3333, 0.3333, 0.4647], ["Si", 0.5, 0.6667, 0.4647], ["Si", 0.5, 0.1667, 0.4647], ["Si", 0.6667, 0.5, 0.4647], ["Si", 0.8333, 0.8333, 0.4647], ["Si", 0.6667, 1.0, 0.4647], ["Si", 0.8333, 0.3333, 0.4647], ["Si", 0.0, 0.6667, 0.4647], ["Si", 0.0, 0.1667, 0.4647], ["C", 0.1667, 0.6667, 0.4516], ["C", 0.3333, 0.0, 0.4516], ["C", 0.1667, 0.1667, 0.4516], ["C", 0.3333, 0.5, 0.4516], ["C", 0.5, 0.8333, 0.4516], ["C", 0.5, 0.3333, 0.4516], ["C", 0.6667, 0.6667, 0.4516], ["C", 0.8333, 0.0, 0.4516], ["C", 0.6667, 0.1667, 0.4516], ["C", 0.8333, 0.5, 0.4516], ["C", 0.0, 0.8333, 0.4516], ["C", 0.0, 0.3333, 0.4516], ["Si", 0.1667, 0.6667, 0.4124], ["Si", 0.3333, 0.0, 0.4124], ["Si", 0.1667, 0.1667, 0.4124], ["Si", 0.3333, 0.5, 0.4124], ["Si", 0.5, 0.8333, 0.4124], ["Si", 0.5, 0.3333, 0.4124], ["Si", 0.6667, 0.6667, 0.4124], ["Si", 0.8333, 0.0, 0.4124], ["Si", 0.6667, 0.1667, 0.4124], ["Si", 0.8333, 0.5, 0.4124], ["Si", 0.0, 0.8333, 0.4124], ["Si", 0.0, 0.3333, 0.4124], ["C", 1.0, 0.5, 0.3994], ["C", 0.1667, 0.8333, 0.3994], ["C", 0.0, 0.0, 0.3994], ["C", 0.1667, 0.3333, 0.3994], ["C", 0.3333, 0.6667, 0.3994], ["C", 0.3333, 0.1667, 0.3994], ["C", 0.5, 0.5, 0.3994], ["C", 0.6667, 0.8333, 0.3994], ["C", 0.5, 1.0, 0.3994], ["C", 0.6667, 0.3333, 0.3994], ["C", 0.8333, 0.6667, 0.3994], ["C", 0.8333, 0.1667, 0.3994], ["Si", 1.0, 0.5, 0.3601], ["Si", 0.1667, 0.8333, 0.3601], ["Si", 0.0, 0.0, 0.3601], ["Si", 0.1667, 0.3333, 0.3601], ["Si", 0.3333, 0.6667, 0.3601], ["Si", 0.3333, 0.1667, 0.3601], ["Si", 0.5, 0.5, 0.3601], ["Si", 0.6667, 0.8333, 0.3601], ["Si", 0.5, 1.0, 0.3601], ["Si", 0.6667, 0.3333, 0.3601], ["Si", 0.8333, 0.6667, 0.3601], ["Si", 0.8333, 0.1667, 0.3601], ["C", 0.1667, 0.6667, 0.347], ["C", 0.3333, 0.0, 0.347], ["C", 0.1667, 0.1667, 0.347], ["C", 0.3333, 0.5, 0.347], ["C", 0.5, 0.8333, 0.347], ["C", 0.5, 0.3333, 0.347], ["C", 0.6667, 0.6667, 0.347], ["C", 0.8333, 0.0, 0.347], ["C", 0.6667, 0.1667, 0.347], ["C", 0.8333, 0.5, 0.347], ["C", 0.0, 0.8333, 0.347], ["C", 0.0, 0.3333, 0.347], ["H", 0.1667, 0.6667, 0.3248], ["H", 0.3333, 0.0, 0.3248], ["H", 0.1667, 0.1667, 0.3248], ["H", 0.3333, 0.5, 0.3248], ["H", 0.5, 0.8333, 0.3248], ["H", 0.5, 0.3333, 0.3248], ["H", 0.6667, 0.6667, 0.3248], ["H", 0.8333, 0.0, 0.3248], ["H", 0.6667, 0.1667, 0.3248], ["H", 0.8333, 0.5, 0.3248], ["H", 0.0, 0.8333, 0.3248], ["H", 0.0, 0.3333, 0.3248], ["Si", 0.0025, 0.5054, 0.9997], ["Si", 0.1661, 0.8334, 0.9999], ["Si", 0.9937, 0.9986, 0.0003], ["Si", 0.1658, 0.3332, 0.0084], ["Si", 0.3333, 0.6704, 0.9996], ["Si", 0.3286, 0.1617, 0.0008], ["Si", 0.5002, 0.4931, 0.9976], ["Si", 0.6615, 0.8293, 0.9968], ["Si", 0.4987, 0.0024, 0.9987], ["Si", 0.6753, 0.3333, 0.9988], ["Si", 0.8358, 0.6654, 0.9985], ["Si", 0.8313, 0.1645, 0.9991], ["C", 0.1667, 0.6678, 0.0133], ["C", 0.331, 0.9985, 0.0135], ["C", 0.1632, 0.1647, 0.014], ["C", 0.3353, 0.5003, 0.0125], ["C", 0.5, 0.8346, 0.0124], ["C", 0.501, 0.3289, 0.0117], ["C", 0.6653, 0.6634, 0.0112], ["C", 0.8287, 0.9974, 0.0122], ["C", 0.6678, 0.1659, 0.013], ["C", 0.8361, 0.501, 0.0132], ["C", 0.9991, 0.8344, 0.0129], ["C", 0.9988, 0.335, 0.0128], ["Si", 0.1667, 0.6676, 0.0523], ["Si", 0.3334, 0.9995, 0.0523], ["Si", 0.166, 0.1653, 0.0535], ["Si", 0.3351, 0.5013, 0.0527], ["Si", 0.5005, 0.8342, 0.0516], ["Si", 0.5013, 0.3328, 0.0516], ["Si", 0.6666, 0.6661, 0.0511], ["Si", 0.8311, 0.9985, 0.0517], ["Si", 0.6664, 0.166, 0.0519], ["Si", 0.8337, 0.5005, 0.0521], ["Si", 0.9993, 0.833, 0.052], ["Si", 0.9987, 0.3338, 0.053], ["C", 0.1667, 0.5, 0.0653], ["C", 0.3333, 0.8333, 0.0653], ["C", 0.1667, 1.0, 0.0653], ["C", 0.3333, 0.3333, 0.0653], ["C", 0.5, 0.6667, 0.0653], ["C", 0.5, 0.1667, 0.0653], ["C", 0.6667, 0.5, 0.0653], ["C", 0.8333, 0.8333, 0.0653], ["C", 0.6667, 1.0, 0.0653], ["C", 0.8333, 0.3333, 0.0653], ["C", 0.0, 0.6667, 0.0653], ["C", 0.0, 0.1667, 0.0653], ["Si", 0.1667, 0.5, 0.1046], ["Si", 0.3333, 0.8333, 0.1046], ["Si", 0.1667, 1.0, 0.1046], ["Si", 0.3333, 0.3333, 0.1046], ["Si", 0.5, 0.6667, 0.1046], ["Si", 0.5, 0.1667, 0.1046], ["Si", 0.6667, 0.5, 0.1046], ["Si", 0.8333, 0.8333, 0.1046], ["Si", 0.6667, 1.0, 0.1046], ["Si", 0.8333, 0.3333, 0.1046], ["Si", 0.0, 0.6667, 0.1046], ["Si", 0.0, 0.1667, 0.1046], ["C", 0.1667, 0.6667, 0.1177], ["C", 0.3333, 0.0, 0.1177], ["C", 0.1667, 0.1667, 0.1177], ["C", 0.3333, 0.5, 0.1177], ["C", 0.5, 0.8333, 0.1177], ["C", 0.5, 0.3333, 0.1177], ["C", 0.6667, 0.6667, 0.1177], ["C", 0.8333, 0.0, 0.1177], ["C", 0.6667, 0.1667, 0.1177], ["C", 0.8333, 0.5, 0.1177], ["C", 0.0, 0.8333, 0.1177], ["C", 0.0, 0.3333, 0.1177], ["Si", 0.1667, 0.6667, 0.1569], ["Si", 0.3333, 0.0, 0.1569], ["Si", 0.1667, 0.1667, 0.1569], ["Si", 0.3333, 0.5, 0.1569], ["Si", 0.5, 0.8333, 0.1569], ["Si", 0.5, 0.3333, 0.1569], ["Si", 0.6667, 0.6667, 0.1569], ["Si", 0.8333, 0.0, 0.1569], ["Si", 0.6667, 0.1667, 0.1569], ["Si", 0.8333, 0.5, 0.1569], ["Si", 0.0, 0.8333, 0.1569], ["Si", 0.0, 0.3333, 0.1569], ["C", 1.0, 0.5, 0.1699], ["C", 0.1667, 0.8333, 0.1699], ["C", 0.0, 0.0, 0.1699], ["C", 0.1667, 0.3333, 0.1699], ["C", 0.3333, 0.6667, 0.1699], ["C", 0.3333, 0.1667, 0.1699], ["C", 0.5, 0.5, 0.1699], ["C", 0.6667, 0.8333, 0.1699], ["C", 0.5, 1.0, 0.1699], ["C", 0.6667, 0.3333, 0.1699], ["C", 0.8333, 0.6667, 0.1699], ["C", 0.8333, 0.1667, 0.1699], ["Si", 1.0, 0.5, 0.2092], ["Si", 0.1667, 0.8333, 0.2092], ["Si", 0.0, 0.0, 0.2092], ["Si", 0.1667, 0.3333, 0.2092], ["Si", 0.3333, 0.6667, 0.2092], ["Si", 0.3333, 0.1667, 0.2092], ["Si", 0.5, 0.5, 0.2092], ["Si", 0.6667, 0.8333, 0.2092], ["Si", 0.5, 1.0, 0.2092], ["Si", 0.6667, 0.3333, 0.2092], ["Si", 0.8333, 0.6667, 0.2092], ["Si", 0.8333, 0.1667, 0.2092], ["C", 0.1667, 0.6667, 0.2223], ["C", 0.3333, 0.0, 0.2223], ["C", 0.1667, 0.1667, 0.2223], ["C", 0.3333, 0.5, 0.2223], ["C", 0.5, 0.8333, 0.2223], ["C", 0.5, 0.3333, 0.2223], ["C", 0.6667, 0.6667, 0.2223], ["C", 0.8333, 0.0, 0.2223], ["C", 0.6667, 0.1667, 0.2223], ["C", 0.8333, 0.5, 0.2223], ["C", 0.0, 0.8333, 0.2223], ["C", 0.0, 0.3333, 0.2223], ["H", 0.1667, 0.6667, 0.2446], ["H", 0.3333, 0.0, 0.2446], ["H", 0.1667, 0.1667, 0.2446], ["H", 0.3333, 0.5, 0.2446], ["H", 0.5, 0.8333, 0.2446], ["H", 0.5, 0.3333, 0.2446], ["H", 0.6667, 0.6667, 0.2446], ["H", 0.8333, 0.0, 0.2446], ["H", 0.6667, 0.1667, 0.2446], ["H", 0.8333, 0.5, 0.2446], ["H", 0.0, 0.8333, 0.2446], ["H", 0.0, 0.3333, 0.2446], ["N", 0.2193, 0.5706, 0.6562], ["N", 0.6922, 0.1833, 0.9132], ["Sr", 0.047, 0.5755, 0.6939], ["Sr", 0.5726, 0.0569, 0.6266], ["O", 0.6528, 0.1947, 0.7058], ["Sr", 0.9792, 0.7182, 0.7502], ["O", 0.2931, 0.1419, 0.9675], ["O", 0.8507, 0.4967, 0.9181], ["N", 0.4524, 0.8572, 0.701], ["N", 0.3669, 0.1882, 0.799], ["O", 0.2308, 0.2498, 0.8483], ["Ta", 0.1886, 0.689, 0.631], ["O", 0.9252, 0.3271, 0.6716], ["N", 0.6312, 0.3165, 0.6058], ["Ta", 0.9378, 0.9168, 0.6888], ["O", 0.8508, 0.1839, 0.9659], ["O", 0.8191, 0.1673, 0.6045], ["N", 0.507, 0.5185, 0.607], ["O", 0.6764, 0.8283, 0.6036], ["N", 0.5232, 0.5119, 0.7828], ["Ta", 0.9372, 0.2277, 0.7597], ["Sr", 0.6627, 0.6477, 0.9331], ["O", 0.0494, 0.9086, 0.8389], ["Sr", 0.5814, 0.5228, 0.6973], ["Sr", 0.465, 0.8343, 0.9327], ["O", 0.4172, 0.2944, 0.7316], ["N", 0.5614, 0.4293, 0.846], ["O", 0.4202, 0.5948, 0.9093], ["Sr", 0.1844, 0.8947, 0.8778], ["N", 0.9086, 0.6089, 0.8037], ["Sr", 0.495, 0.2074, 0.9369], ["N", 0.1568, 0.8317, 0.9638], ["O", 0.954, 0.8851, 0.7814], ["O", 0.4912, 0.0135, 0.9657], ["O", 0.5404, 0.6924, 0.6544], ["Ta", 0.3774, 0.7469, 0.7336], ["Ta", 0.9061, 0.7802, 0.8148], ["O", 0.0303, 0.5333, 0.604], ["O", 0.8346, 0.102, 0.7899], ["O", 0.1664, 0.6981, 0.912], ["Ta", 0.3231, 0.4997, 0.631], ["O", 0.4776, 0.8301, 0.767], ["Sr", 0.7251, 0.3385, 0.8742], ["Sr", 0.0859, 0.1225, 0.8075], ["O", 0.6679, 0.5206, 0.6499], ["N", 0.7365, 0.8136, 0.706], ["Sr", 0.8397, 0.4393, 0.6371], ["Ta", 0.1313, 0.974, 0.9447], ["Sr", 0.2503, 0.447, 0.9426], ["Ta", 0.3959, 0.2402, 0.8389], ["Ta", 0.9291, 0.45, 0.816], ["O", 0.4239, 0.1027, 0.8572], ["Ta", 0.7444, 0.3484, 0.7317], ["Ta", 0.0154, 0.6544, 0.9361], ["Sr", 0.2833, 0.5192, 0.7813], ["O", 0.5149, 0.2096, 0.6573], ["Ta", 0.1869, 0.9859, 0.6258], ["N", 0.3615, 0.375, 0.657], ["Sr", 0.7204, 0.8567, 0.7639], ["O", 0.6538, 0.8227, 0.9634], ["O", 0.306, 0.9068, 0.6427], ["O", 0.1205, 0.2487, 0.7588], ["O", 0.9937, 0.8161, 0.92], ["O", 0.3824, 0.577, 0.828], ["O", 0.028, 0.6794, 0.651], ["N", 0.1836, 0.3555, 0.6069], ["N", 0.3299, 0.158, 0.6074], ["O", 0.0605, 0.8786, 0.71], ["O", 0.8506, 0.6623, 0.9651], ["Sr", 0.237, 0.4819, 0.8724], ["O", 0.1283, 0.0237, 0.6595], ["O", 0.7012, 0.3368, 0.9655], ["O", 0.022, 0.4001, 0.7879], ["N", 0.9837, 0.1125, 0.6932], ["O", 0.0028, 0.0133, 0.9662], ["O", 0.2559, 0.0648, 0.9147], ["O", 0.3254, 0.6626, 0.9666], ["O", 0.0177, 0.3518, 0.9165], ["O", 0.153, 0.8264, 0.6], ["O", 0.8388, 0.837, 0.6523], ["Ta", 0.8316, 0.1702, 0.6957], ["O", 0.0262, 0.9925, 0.6039], ["Sr", 0.2223, 0.3232, 0.7069], ["Ta", 0.4903, 0.3318, 0.633], ["N", 0.6501, 0.2993, 0.7683], ["O", 0.1865, 0.6977, 0.7383], ["O", 0.0112, 0.5129, 0.9652], ["N", 0.7104, 0.0299, 0.6668], ["Ta", 0.5534, 0.5722, 0.8218], ["Sr", 0.3688, 0.0476, 0.6923], ["Sr", 0.9864, 0.1582, 0.6367], ["O", 0.372, 0.5703, 0.7291], ["O", 0.8014, 0.0747, 0.7359], ["O", 0.7593, 0.2895, 0.8274], ["N", 0.3378, 0.6813, 0.6055], ["Sr", 0.5901, 0.0868, 0.8001], ["O", 0.8241, 0.6703, 0.6027], ["Ta", 0.8447, 0.3047, 0.9356], ["N", 0.9308, 0.3542, 0.7299], ["Ta", 0.6955, 0.6885, 0.6282], ["Ta", 0.6055, 0.842, 0.682], ["Ta", 0.4823, 0.3226, 0.7695], ["N", 0.7935, 0.5301, 0.7183], ["N", 0.7223, 0.7608, 0.8221], ["O", 0.484, 0.4735, 0.9642], ["O", 0.0415, 0.5062, 0.8471]]}, "structure_after_r2scan": {"lattice_angstrom": [[9.228, 5.328, 0.0], [-9.228, 5.328, 0.0], [0.0, 0.0, 48.134]], "sites_fractional": [["Si", 0.0049, 0.5044, 0.5703], ["Si", 0.1617, 0.8274, 0.5663], ["Si", 0.0042, 0.9988, 0.5696], ["Si", 0.1683, 0.3375, 0.5717], ["Si", 0.3328, 0.6672, 0.5708], ["Si", 0.3338, 0.1695, 0.5709], ["Si", 0.4985, 0.5027, 0.5709], ["Si", 0.6712, 0.8333, 0.5696], ["Si", 0.4996, 0.9996, 0.56], ["Si", 0.659, 0.3321, 0.5714], ["Si", 0.8315, 0.6649, 0.5685], ["Si", 0.8336, 0.1685, 0.5711], ["C", 0.1686, 0.6667, 0.5552], ["C", 0.3313, 0.0003, 0.5562], ["C", 0.1676, 0.1681, 0.5573], ["C", 0.3336, 0.5022, 0.5567], ["C", 0.5025, 0.8331, 0.5566], ["C", 0.4969, 0.3347, 0.5568], ["C", 0.6659, 0.6664, 0.5559], ["C", 0.8366, 0.002, 0.5576], ["C", 0.6668, 0.1683, 0.5563], ["C", 0.8326, 0.4976, 0.5575], ["C", 0.9977, 0.8318, 0.5552], ["C", 0.9998, 0.3343, 0.5575], ["Si", 0.1664, 0.6652, 0.5167], ["Si", 0.3324, 0.0007, 0.516], ["Si", 0.1673, 0.168, 0.5178], ["Si", 0.3328, 0.4998, 0.5178], ["Si", 0.5004, 0.8319, 0.5163], ["Si", 0.4988, 0.3343, 0.5176], ["Si", 0.6663, 0.6661, 0.5171], ["Si", 0.8349, 0.0006, 0.5177], ["Si", 0.6679, 0.1681, 0.5164], ["Si", 0.8328, 0.4992, 0.5178], ["Si", 0.9985, 0.8324, 0.5166], ["Si", 0.0004, 0.3335, 0.518], ["C", 0.1667, 0.5, 0.5041], ["C", 0.3333, 0.8333, 0.5041], ["C", 0.1667, 1.0, 0.5041], ["C", 0.3333, 0.3333, 0.5041], ["C", 0.5, 0.6667, 0.5041], ["C", 0.5, 0.1667, 0.5041], ["C", 0.6667, 0.5, 0.5041], ["C", 0.8333, 0.8333, 0.5041], ["C", 0.6667, 1.0, 0.5041], ["C", 0.8333, 0.3333, 0.5041], ["C", 0.0, 0.6667, 0.5041], ["C", 0.0, 0.1667, 0.5041], ["Si", 0.1667, 0.5, 0.4647], ["Si", 0.3333, 0.8333, 0.4647], ["Si", 0.1667, 1.0, 0.4647], ["Si", 0.3333, 0.3333, 0.4647], ["Si", 0.5, 0.6667, 0.4647], ["Si", 0.5, 0.1667, 0.4647], ["Si", 0.6667, 0.5, 0.4647], ["Si", 0.8333, 0.8333, 0.4647], ["Si", 0.6667, 1.0, 0.4647], ["Si", 0.8333, 0.3333, 0.4647], ["Si", 0.0, 0.6667, 0.4647], ["Si", 0.0, 0.1667, 0.4647], ["C", 0.1667, 0.6667, 0.4516], ["C", 0.3333, 0.0, 0.4516], ["C", 0.1667, 0.1667, 0.4516], ["C", 0.3333, 0.5, 0.4516], ["C", 0.5, 0.8333, 0.4516], ["C", 0.5, 0.3333, 0.4516], ["C", 0.6667, 0.6667, 0.4516], ["C", 0.8333, 0.0, 0.4516], ["C", 0.6667, 0.1667, 0.4516], ["C", 0.8333, 0.5, 0.4516], ["C", 0.0, 0.8333, 0.4516], ["C", 0.0, 0.3333, 0.4516], ["Si", 0.1667, 0.6667, 0.4124], ["Si", 0.3333, 0.0, 0.4124], ["Si", 0.1667, 0.1667, 0.4124], ["Si", 0.3333, 0.5, 0.4124], ["Si", 0.5, 0.8333, 0.4124], ["Si", 0.5, 0.3333, 0.4124], ["Si", 0.6667, 0.6667, 0.4124], ["Si", 0.8333, 0.0, 0.4124], ["Si", 0.6667, 0.1667, 0.4124], ["Si", 0.8333, 0.5, 0.4124], ["Si", 0.0, 0.8333, 0.4124], ["Si", 0.0, 0.3333, 0.4124], ["C", 1.0, 0.5, 0.3994], ["C", 0.1667, 0.8333, 0.3994], ["C", 0.0, 0.0, 0.3994], ["C", 0.1667, 0.3333, 0.3994], ["C", 0.3333, 0.6667, 0.3994], ["C", 0.3333, 0.1667, 0.3994], ["C", 0.5, 0.5, 0.3994], ["C", 0.6667, 0.8333, 0.3994], ["C", 0.5, 1.0, 0.3994], ["C", 0.6667, 0.3333, 0.3994], ["C", 0.8333, 0.6667, 0.3994], ["C", 0.8333, 0.1667, 0.3994], ["Si", 1.0, 0.5, 0.3601], ["Si", 0.1667, 0.8333, 0.3601], ["Si", 0.0, 0.0, 0.3601], ["Si", 0.1667, 0.3333, 0.3601], ["Si", 0.3333, 0.6667, 0.3601], ["Si", 0.3333, 0.1667, 0.3601], ["Si", 0.5, 0.5, 0.3601], ["Si", 0.6667, 0.8333, 0.3601], ["Si", 0.5, 1.0, 0.3601], ["Si", 0.6667, 0.3333, 0.3601], ["Si", 0.8333, 0.6667, 0.3601], ["Si", 0.8333, 0.1667, 0.3601], ["C", 0.1667, 0.6667, 0.347], ["C", 0.3333, 0.0, 0.347], ["C", 0.1667, 0.1667, 0.347], ["C", 0.3333, 0.5, 0.347], ["C", 0.5, 0.8333, 0.347], ["C", 0.5, 0.3333, 0.347], ["C", 0.6667, 0.6667, 0.347], ["C", 0.8333, 0.0, 0.347], ["C", 0.6667, 0.1667, 0.347], ["C", 0.8333, 0.5, 0.347], ["C", 0.0, 0.8333, 0.347], ["C", 0.0, 0.3333, 0.347], ["H", 0.1667, 0.6667, 0.3248], ["H", 0.3333, 0.0, 0.3248], ["H", 0.1667, 0.1667, 0.3248], ["H", 0.3333, 0.5, 0.3248], ["H", 0.5, 0.8333, 0.3248], ["H", 0.5, 0.3333, 0.3248], ["H", 0.6667, 0.6667, 0.3248], ["H", 0.8333, 0.0, 0.3248], ["H", 0.6667, 0.1667, 0.3248], ["H", 0.8333, 0.5, 0.3248], ["H", 0.0, 0.8333, 0.3248], ["H", 0.0, 0.3333, 0.3248], ["Si", 0.0028, 0.5054, 0.0003], ["Si", 0.1669, 0.8348, 0.0003], ["Si", 0.9945, 0.999, 0.0004], ["Si", 0.166, 0.333, 0.009], ["Si", 0.3327, 0.6688, 0.9997], ["Si", 0.3303, 0.1634, 0.0009], ["Si", 0.5024, 0.4942, 0.998], ["Si", 0.6619, 0.8295, 0.9971], ["Si", 0.4993, 0.0016, 0.9987], ["Si", 0.6758, 0.3333, 0.9988], ["Si", 0.8366, 0.6657, 0.9989], ["Si", 0.8317, 0.1644, 0.9991], ["C", 0.1672, 0.6684, 0.0134], ["C", 0.3326, 0.9998, 0.0134], ["C", 0.164, 0.1649, 0.0141], ["C", 0.3359, 0.4998, 0.0127], ["C", 0.4997, 0.8338, 0.0124], ["C", 0.5022, 0.3295, 0.0118], ["C", 0.6667, 0.6644, 0.0114], ["C", 0.8293, 0.9976, 0.0122], ["C", 0.6681, 0.1655, 0.0129], ["C", 0.8359, 0.5007, 0.0134], ["C", 0.9996, 0.8349, 0.0131], ["C", 0.999, 0.3347, 0.0129], ["Si", 0.1667, 0.6679, 0.0523], ["Si", 0.3337, 0.9997, 0.0522], ["Si", 0.1661, 0.1654, 0.0535], ["Si", 0.3349, 0.5009, 0.0528], ["Si", 0.5002, 0.8341, 0.0515], ["Si", 0.5015, 0.3326, 0.0515], ["Si", 0.6669, 0.6662, 0.0511], ["Si", 0.8311, 0.9983, 0.0516], ["Si", 0.6664, 0.1657, 0.0518], ["Si", 0.8336, 0.5005, 0.0521], ["Si", 0.9992, 0.8331, 0.052], ["Si", 0.9986, 0.3336, 0.0531], ["C", 0.1667, 0.5, 0.0653], ["C", 0.3333, 0.8333, 0.0653], ["C", 0.1667, 1.0, 0.0653], ["C", 0.3333, 0.3333, 0.0653], ["C", 0.5, 0.6667, 0.0653], ["C", 0.5, 0.1667, 0.0653], ["C", 0.6667, 0.5, 0.0653], ["C", 0.8333, 0.8333, 0.0653], ["C", 0.6667, 1.0, 0.0653], ["C", 0.8333, 0.3333, 0.0653], ["C", 0.0, 0.6667, 0.0653], ["C", 0.0, 0.1667, 0.0653], ["Si", 0.1667, 0.5, 0.1046], ["Si", 0.3333, 0.8333, 0.1046], ["Si", 0.1667, 1.0, 0.1046], ["Si", 0.3333, 0.3333, 0.1046], ["Si", 0.5, 0.6667, 0.1046], ["Si", 0.5, 0.1667, 0.1046], ["Si", 0.6667, 0.5, 0.1046], ["Si", 0.8333, 0.8333, 0.1046], ["Si", 0.6667, 1.0, 0.1046], ["Si", 0.8333, 0.3333, 0.1046], ["Si", 0.0, 0.6667, 0.1046], ["Si", 0.0, 0.1667, 0.1046], ["C", 0.1667, 0.6667, 0.1177], ["C", 0.3333, 0.0, 0.1177], ["C", 0.1667, 0.1667, 0.1177], ["C", 0.3333, 0.5, 0.1177], ["C", 0.5, 0.8333, 0.1177], ["C", 0.5, 0.3333, 0.1177], ["C", 0.6667, 0.6667, 0.1177], ["C", 0.8333, 0.0, 0.1177], ["C", 0.6667, 0.1667, 0.1177], ["C", 0.8333, 0.5, 0.1177], ["C", 0.0, 0.8333, 0.1177], ["C", 0.0, 0.3333, 0.1177], ["Si", 0.1667, 0.6667, 0.1569], ["Si", 0.3333, 0.0, 0.1569], ["Si", 0.1667, 0.1667, 0.1569], ["Si", 0.3333, 0.5, 0.1569], ["Si", 0.5, 0.8333, 0.1569], ["Si", 0.5, 0.3333, 0.1569], ["Si", 0.6667, 0.6667, 0.1569], ["Si", 0.8333, 0.0, 0.1569], ["Si", 0.6667, 0.1667, 0.1569], ["Si", 0.8333, 0.5, 0.1569], ["Si", 0.0, 0.8333, 0.1569], ["Si", 0.0, 0.3333, 0.1569], ["C", 1.0, 0.5, 0.1699], ["C", 0.1667, 0.8333, 0.1699], ["C", 0.0, 0.0, 0.1699], ["C", 0.1667, 0.3333, 0.1699], ["C", 0.3333, 0.6667, 0.1699], ["C", 0.3333, 0.1667, 0.1699], ["C", 0.5, 0.5, 0.1699], ["C", 0.6667, 0.8333, 0.1699], ["C", 0.5, 1.0, 0.1699], ["C", 0.6667, 0.3333, 0.1699], ["C", 0.8333, 0.6667, 0.1699], ["C", 0.8333, 0.1667, 0.1699], ["Si", 1.0, 0.5, 0.2092], ["Si", 0.1667, 0.8333, 0.2092], ["Si", 0.0, 0.0, 0.2092], ["Si", 0.1667, 0.3333, 0.2092], ["Si", 0.3333, 0.6667, 0.2092], ["Si", 0.3333, 0.1667, 0.2092], ["Si", 0.5, 0.5, 0.2092], ["Si", 0.6667, 0.8333, 0.2092], ["Si", 0.5, 1.0, 0.2092], ["Si", 0.6667, 0.3333, 0.2092], ["Si", 0.8333, 0.6667, 0.2092], ["Si", 0.8333, 0.1667, 0.2092], ["C", 0.1667, 0.6667, 0.2223], ["C", 0.3333, 0.0, 0.2223], ["C", 0.1667, 0.1667, 0.2223], ["C", 0.3333, 0.5, 0.2223], ["C", 0.5, 0.8333, 0.2223], ["C", 0.5, 0.3333, 0.2223], ["C", 0.6667, 0.6667, 0.2223], ["C", 0.8333, 0.0, 0.2223], ["C", 0.6667, 0.1667, 0.2223], ["C", 0.8333, 0.5, 0.2223], ["C", 0.0, 0.8333, 0.2223], ["C", 0.0, 0.3333, 0.2223], ["H", 0.1667, 0.6667, 0.2446], ["H", 0.3333, 0.0, 0.2446], ["H", 0.1667, 0.1667, 0.2446], ["H", 0.3333, 0.5, 0.2446], ["H", 0.5, 0.8333, 0.2446], ["H", 0.5, 0.3333, 0.2446], ["H", 0.6667, 0.6667, 0.2446], ["H", 0.8333, 0.0, 0.2446], ["H", 0.6667, 0.1667, 0.2446], ["H", 0.8333, 0.5, 0.2446], ["H", 0.0, 0.8333, 0.2446], ["H", 0.0, 0.3333, 0.2446], ["N", 0.2118, 0.5602, 0.6559], ["N", 0.7026, 0.1966, 0.9121], ["Sr", 0.039, 0.5677, 0.6946], ["Sr", 0.566, 0.0505, 0.6255], ["O", 0.6538, 0.1886, 0.709], ["Sr", 0.9771, 0.7143, 0.7506], ["O", 0.2959, 0.1464, 0.9673], ["O", 0.8586, 0.5017, 0.9191], ["N", 0.464, 0.8504, 0.7014], ["N", 0.3434, 0.1841, 0.7992], ["O", 0.2141, 0.2242, 0.8512], ["Ta", 0.1853, 0.6835, 0.6314], ["O", 0.9127, 0.3221, 0.6747], ["N", 0.6278, 0.3102, 0.6057], ["Ta", 0.9359, 0.9154, 0.6884], ["O", 0.8504, 0.1831, 0.9658], ["O", 0.8165, 0.166, 0.6044], ["N", 0.5032, 0.5124, 0.607], ["O", 0.6725, 0.8237, 0.6035], ["N", 0.5295, 0.5063, 0.784], ["Ta", 0.9363, 0.2267, 0.7621], ["Sr", 0.6683, 0.652, 0.9339], ["O", 0.0535, 0.8989, 0.8378], ["Sr", 0.5771, 0.5123, 0.6977], ["Sr", 0.4585, 0.824, 0.933], ["O", 0.4158, 0.2863, 0.7321], ["N", 0.5443, 0.3954, 0.8472], ["O", 0.4188, 0.5878, 0.9101], ["Sr", 0.178, 0.8819, 0.8783], ["N", 0.928, 0.6042, 0.8023], ["Sr", 0.499, 0.2007, 0.9367], ["N", 0.1603, 0.8367, 0.9642], ["O", 0.9312, 0.8691, 0.7829], ["O", 0.4919, 0.0101, 0.9656], ["O", 0.53, 0.6766, 0.6536], ["Ta", 0.3696, 0.7316, 0.7324], ["Ta", 0.9066, 0.7634, 0.8157], ["O", 0.0268, 0.5307, 0.6038], ["O", 0.8188, 0.0912, 0.7904], ["O", 0.1724, 0.7016, 0.9134], ["Ta", 0.3187, 0.4921, 0.631], ["O", 0.4622, 0.7942, 0.7668], ["Sr", 0.7466, 0.3687, 0.8755], ["Sr", 0.0659, 0.1118, 0.8097], ["O", 0.6653, 0.5133, 0.6496], ["N", 0.7312, 0.8063, 0.7058], ["Sr", 0.8377, 0.4294, 0.6367], ["Ta", 0.1355, 0.9788, 0.9447], ["Sr", 0.2584, 0.4374, 0.9439], ["Ta", 0.3743, 0.2128, 0.8393], ["Ta", 0.9445, 0.4497, 0.819], ["O", 0.4045, 0.0638, 0.8515], ["Ta", 0.7392, 0.3438, 0.7357], ["Ta", 0.0216, 0.6591, 0.9376], ["Sr", 0.2916, 0.512, 0.7822], ["O", 0.5122, 0.203, 0.6577], ["Ta", 0.1823, 0.9802, 0.6257], ["N", 0.3542, 0.3642, 0.6563], ["Sr", 0.7164, 0.8569, 0.7613], ["O", 0.6528, 0.8218, 0.9637], ["O", 0.301, 0.9011, 0.6438], ["O", 0.1153, 0.2398, 0.7587], ["O", 0.997, 0.8177, 0.9205], ["O", 0.3843, 0.5611, 0.8298], ["O", 0.0228, 0.6727, 0.6512], ["N", 0.1788, 0.3501, 0.6068], ["N", 0.3275, 0.1514, 0.6076], ["O", 0.0551, 0.881, 0.7111], ["O", 0.8535, 0.6637, 0.9655], ["Sr", 0.2303, 0.4706, 0.8749], ["O", 0.1137, 0.0098, 0.6592], ["O", 0.702, 0.3365, 0.9655], ["O", 0.0387, 0.3758, 0.7963], ["N", 0.9761, 0.1074, 0.6924], ["O", 0.0056, 0.0153, 0.9662], ["O", 0.2588, 0.0645, 0.9142], ["O", 0.3221, 0.6543, 0.9668], ["O", 0.0266, 0.3537, 0.9176], ["O", 0.1526, 0.8246, 0.6001], ["O", 0.823, 0.8316, 0.6525], ["Ta", 0.8149, 0.1542, 0.6953], ["O", 0.0242, 0.9897, 0.6037], ["Sr", 0.217, 0.3018, 0.7077], ["Ta", 0.4893, 0.3263, 0.6331], ["N", 0.634, 0.2828, 0.7713], ["O", 0.1908, 0.7165, 0.7344], ["O", 0.0114, 0.5136, 0.9658], ["N", 0.7034, 0.0241, 0.6658], ["Ta", 0.5506, 0.5479, 0.824], ["Sr", 0.3765, 0.0361, 0.6934], ["Sr", 0.9821, 0.1512, 0.6363], ["O", 0.3467, 0.5481, 0.7276], ["O", 0.8109, 0.0831, 0.7355], ["O", 0.7703, 0.2944, 0.8296], ["N", 0.3345, 0.6778, 0.6059], ["Sr", 0.5876, 0.0887, 0.8066], ["O", 0.8222, 0.6667, 0.6026], ["Ta", 0.8509, 0.3088, 0.9358], ["N", 0.9345, 0.3768, 0.7394], ["Ta", 0.6897, 0.6806, 0.6277], ["Ta", 0.6064, 0.8313, 0.6803], ["Ta", 0.4723, 0.313, 0.7706], ["N", 0.7809, 0.5207, 0.7211], ["N", 0.7261, 0.7246, 0.8305], ["O", 0.4899, 0.4763, 0.9647], ["O", 0.0378, 0.5149, 0.8521]]}, "definitions": "The barrier for holes is the channel's valence edge less the insulator's, and that for electrons is the insulator's conduction edge less the channel's. By our own rule, the glass's valence edge passes over one filled level for every 20 anions, which in oxides usually puts it 0.2 to 0.7 eV under the highest, and with nitrogen can put it further. Its conduction edge passes over up to as many empty levels that are spread over fewer than ten atoms.", "run_times": ["r²SCAN and HSE06 on the channel's crystal (8 atoms): 8 s on 16 vCPUs (Intel Xeon).", "melt, quench and vibrations of the glass with PET-MAD, 6 runs (101 atoms): 1,736 to 1,939 s each on 4 vCPUs (AMD EPYC).", "r²SCAN relaxation of the glass in the DFT code, 6 runs (101 atoms): 140 to 644 s each on 16 vCPUs (AMD EPYC, Intel Xeon).", "levels of the glass in the DFT code, once with HSE06 and twice with dielectric-dependent PBE0, 6 runs (101 atoms): 223 to 635 s each on 16 vCPUs (AMD EPYC, Intel Xeon).", "melt and quench of the insulator on the channel with PET-MAD, 10 runs (274 atoms): 1,279 to 1,775 s each on 16 vCPUs (AMD EPYC).", "r²SCAN relaxation of the stack in the DFT code, 10 runs (370 atoms): 214 to 928 s each on 16 vCPUs (AMD EPYC, Intel Xeon)."]}